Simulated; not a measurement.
{"formula": "Ta2NbMo", "space_group": "P4/mmm", "property": "relaxed structure and formation energy", "method": {"name": "r²SCAN", "program": "dft", "known_error": "On alloys and other crystals with few anions or none in our tests, it missed measured formation enthalpies by 0.05 eV per atom and volumes by 1.5% on average. Its competing phases and elements may have used any of our builds. Put on one zero, their energies agreed within 0.13 meV per atom in nine of ten, but about one magnetic run in fifty ended in another state."}, "notes": ["A learned potential took the relaxation's first steps, and DFT finished it. No distortion of lower symmetry was looked for, except any that an order of spins or orbitals brings, so the crystal may be unstable against one.", "The values with spin–orbit coupling rest on a further run, with no atom moved. All the others leave it out.", "The hull is built from a list of measured and predicted phases of these elements, in the same method. Most of those were relaxed by a learned potential and then loosely by DFT, which in a few left the potential's cell as it was.", "In our tests the cohesive energies of 22 transition metals missed by 0.4 eV per atom on average, and a compound carries its elements' errors in proportion.", "The states at the Fermi level are averaged over about 0.1 eV.", "The formation energy is relative to bcc Ta, bcc Nb and bcc Mo.", "Our list of phases has no other structure of this formula, so none was compared."], "structure": {"cell": {"a": 3.244, "c": 6.584}, "sites": [["Ta", "2g", 0, 0, 0.2602], ["Nb", "1c", 0.5, 0.5, 0], ["Mo", "1d", 0.5, 0.5, 0.5]], "relaxed_in": "r²SCAN", "before_relaxation": {"source": "a calculated one from the Alexandria database", "space_group": "P4/mmm", "cell": {"a": 3.26, "c": 6.597}, "sites": [["Ta", "2g", 0, 0, 0.2592], ["Nb", "1c", 0.5, 0.5, 0], ["Mo", "1d", 0.5, 0.5, 0.5]]}}, "values": {"formation_energy_eV_per_atom": -0.094, "energy_above_hull_meV_per_atom": 25, "cohesive_energy_eV_per_atom": 7.09, "band_gap_eV": 0.0, "states_at_fermi_level_per_eV_per_atom": 1.09, "unenhanced_sommerfeld_coefficient_mJ_per_K2_per_mol_of_atoms": 2.58, "density_g_per_cm3": 13.2, "volume_Å3_per_atom": 17.32, "magnetic_order": "none", "formation_energy_with_spin_orbit_eV_per_atom": -0.098, "band_gap_with_spin_orbit_eV": 0.0, "states_at_fermi_level_with_spin_orbit_per_eV_per_atom": 1.09, "dimensions_of_bonding": 3, "is_polar": false, "nearest_neighbours_Å": {"Ta–Mo": 2.78, "Ta–Nb": 2.86}, "neighbours": {"Ta": "4 Mo at 2.78 Å, 4 Nb at 2.86 Å and 6 Ta (1 at 3.16, 4 at 3.24 and 1 at 3.43 Å)", "Nb": "8 Ta at 2.86 Å, 4 Nb at 3.24 Å and 2 Mo at 3.29 Å", "Mo": "8 Ta at 2.78 Å, 4 Mo at 3.24 Å and 2 Nb at 3.29 Å"}, "lowest_mixture_of_other_formulas": [{"formula": "Ta2Mo", "space_group": "I4/mmm", "share_of_atoms": 0.75, "formation_energy_eV_per_atom": -0.158, "structure_is_from": "Alexandria"}, {"formula": "Nb", "share_of_atoms": 0.25}], "energy_above_that_mixture_meV_per_atom": 25}, "notes_on_the_results": {"notes": ["The relaxed crystal is itself among the listed phases, one from Alexandria.", "No lower state came from starting with parallel or opposed spins."]}, "run_times": {"relaxation_and_ground_state": ["The learned potential PET-MAD, first guess at the structure, which DFT may not use (4 atoms): 15 s on 4 vCPUs (Intel Xeon).", "r²SCAN single point, 16 runs: from 6 s (4 atoms, 128 k-points, spin-polarised) to 19 s (8 atoms, 256 k-points, spin-polarised, light settings) on 4 vCPUs (AMD EPYC), summing to 2.5 min.", "r²SCAN relaxation (4 atoms, 512 k-points, 5 steps): 10 s on 4 vCPUs (AMD EPYC).", "r²SCAN relaxation (4 atoms, 2,800 k-points, 5 steps): 10 s on 16 vCPUs (AMD EPYC).", "r²SCAN single point with band energies (4 atoms, 576 k-points, bands at 269 k-points): 11 s on 4 vCPUs (AMD EPYC).", "r²SCAN single point with density of states (4 atoms, 2,000 k-points): 14 s on 4 vCPUs (AMD EPYC).", "r²SCAN+SOC single point with density of states (4 atoms, 2,000 k-points): 13 s on 16 vCPUs (AMD EPYC).", "Together these used 20 vCPU-minutes."]}}